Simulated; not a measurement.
{"formula": "Rb2PbHg2Te4", "space_group": "C2/m", "property": "relaxed structure and formation energy", "method": {"name": "r²SCAN+rVV10", "program": "our DFT code"}, "notes": ["A learned potential took the relaxation's first steps, and DFT finished it. No distortion of lower symmetry was looked for, except any that an order of spins or orbitals brings, so the crystal may be unstable against one.", "The values with spin–orbit coupling rest on a further run, with no atom moved. All the others leave it out. In our tests on six compounds, our DFT code and VASP differed by 0.01 eV per atom on average in the coupling's effect on the formation energy.", "The hull is built from a list of measured and predicted phases of these elements, in the same method. Most of those were relaxed by a learned potential and then loosely by DFT, which in a few left the potential's cell as it was.", "Without spin–orbit coupling, which lowers free atoms of Tl, Pb, Bi and Po, the cohesive energy is too high.", "A label such as Te1 counts that element's sites, in the structure's order.", "Our list of phases has no other structure of this formula, so none was compared.", "Without spin–orbit coupling, a narrow gap in r²SCAN+rVV10 of a compound of Sb, Te, Hg or Tl can be too wide as well as too narrow."], "values": {"formation_energy_eV_per_atom": -0.655, "energy_above_hull_meV_per_atom": 6, "cohesive_energy_eV_per_atom": 2.46, "band_gap_eV": 0.7, "gap_is_direct": false, "least_direct_gap_eV": 1.02, "density_g_per_cm3": 6.58, "volume_Å3_per_atom": 36.15, "magnetic_order": "none", "formation_energy_with_spin_orbit_eV_per_atom": -0.637, "band_gap_with_spin_orbit_eV": 0.64, "least_direct_gap_with_spin_orbit_eV": 0.8, "dimensions_of_bonding": 3, "is_polar": false, "nearest_neighbours_Å": {"Hg–Te": 2.76, "Pb–Te": 3.26, "Rb–Te": 3.73}, "neighbours": {"Rb": "7 Te at 3.73 to 3.84 Å", "Pb": "6 Te (4 at 3.26 and 2 at 3.35 Å) [PbTe₆ octahedron]", "Hg": "4 Te (1 at 2.76, 2 at 2.88 and 1 at 3.11 Å) [HgTe₄ tetrahedron, uneven bonds, angles 105 to 116°]", "Te1": "3 Hg (2 at 2.88 and 1 at 3.11 Å), 1 Pb at 3.35 Å and 3 Rb (2 at 3.74 and 1 at 3.84 Å)", "Te2": "1 Hg at 2.76 Å, 2 Pb at 3.26 Å and 4 Rb (2 at 3.73 and 2 at 3.76 Å)"}, "shortest_distances_of_other_pairs_Å": {"Hg–Hg": 3.67, "Pb–Hg": 3.72}, "lowest_mixture_of_other_formulas": [{"formula": "Rb2Hg3Te4", "space_group": "Pbcn", "share_of_atoms": 0.5, "formation_energy_eV_per_atom": -0.601, "structure_is_from": "the Materials Project"}, {"formula": "Rb2HgTe2", "space_group": "Ibam", "share_of_atoms": 0.278, "formation_energy_eV_per_atom": -0.904, "structure_is_from": "OQMD"}, {"formula": "PbTe", "space_group": "Fm-3m", "share_of_atoms": 0.222, "formation_energy_eV_per_atom": -0.489, "structure_is_from": "the Materials Project"}], "energy_above_that_mixture_meV_per_atom": 6}, "structure": {"cell": {"a": 17.233, "b": 4.656, "c": 8.606, "beta": 109.53}, "sites": [["Rb", "4i", 0.1292, 0, 0.5657], ["Pb", "2a", 0, 0, 0], ["Hg", "4i", 0.3345, 0, 0.0156], ["Te", "4i", 0.2038, 0, 0.1928], ["Te", "4i", 0.4877, 0, 0.2563]], "relaxed_in": "r²SCAN+rVV10", "before_relaxation": {"source": "a calculated one from the Alexandria database", "space_group": "C2/m", "cell": {"a": 17.596, "b": 4.737, "c": 8.735, "beta": 109.19}, "sites": [["Rb", "4i", 0.129, 0, 0.5654], ["Pb", "2a", 0, 0, 0], ["Hg", "4i", 0.3348, 0, 0.0164], ["Te", "4i", 0.2024, 0, 0.1891], ["Te", "4i", 0.4867, 0, 0.255]]}}, "notes_on_the_results": {"notes": ["Through its 6 Te, Pb shares edges with 2 Pb and 4 Hg, and corners with 2 Hg. Through its 4 Te, Hg shares edges with 2 Pb and 2 Hg, and corners with 1 Pb and 2 Hg (Hg–Te–Hg 108°). That count leaves out Rb.", "The formation energy is relative to bcc Rb, fcc Pb, solid Hg and trigonal Te.", "No moments survive from a start with parallel spins.", "The band gap is indirect, from a point near k = (0.14, 0.17, −0.5) to a point near k = (0.11, 0, −0.11). The least direct gap lies at the zone-boundary point k = (0, 0, 0.5). Here k is in the reciprocal axes of the conventional cell."], "on_the_method": {"known_error": "On compounds with a large volume per atom in our tests, it missed measured formation enthalpies by 0.06 eV per atom and volumes by 1.7% on average. Its competing phases and elements may have used any of our builds. Put on one zero, their energies agreed within 0.13 meV per atom in nine of ten, but about one magnetic run in fifty ended in another state."}}, "run_times": {"relaxation_and_ground_state": ["The learned potential PET-MAD, first guess at the structure, which DFT may not use (9 atoms): 11 s on 4 vCPUs (AMD EPYC).", "Our DFT code, r²SCAN+rVV10 single point, 3 runs (9 atoms): from 9 s (36 k-points) to 39 s (128 k-points) on 4 vCPUs (Intel Xeon), summing to 75 s.", "Our DFT code, r²SCAN+rVV10 relaxation, 2 runs (9 atoms): 11 s (135 k-points, 2 steps) and 14 s (60 k-points, 6 steps) on 16 vCPUs (Intel Xeon).", "Our DFT code, r²SCAN+rVV10 single point with band energies, 2 runs (9 atoms, 80 k-points): 10 s (bands at 43 k-points) and 13 s (bands at 142 k-points) on 16 vCPUs (Intel Xeon).", "Our DFT code, r²SCAN+rVV10+SOC single point with band energies (9 atoms, 36 k-points, bands at 12 k-points): 20 s on 16 vCPUs (Intel Xeon).", "Together these used 24 vCPU-minutes."]}}